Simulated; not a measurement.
{"formula": "HfMn6Sn6", "space_group": "P6/mmm", "property": "surface energy and work function", "of": {"face": "(1 0 -1 0)", "terminations": ["half a plane of Sn, with 4 Mn at 0.80 Å beneath it as cut", "half a plane of Sn, with HfMn2Sn2 at 1.60 Å beneath it as cut"]}, "method": {"name": "r²SCAN on a slab", "program": "dft", "known_error": "In our r²SCAN tests on four faces of Fe and Ni, work functions were 0.25 to 1.0 eV too low, and Fe's mean surface energy matched measurement; other magnets' are untested."}, "notes": ["The slab was started in the crystal's magnetic order, and no other was tried at the face.", "The surface stress is rough: in our test on one face of a metal, it went from 0.8 to 1.9 N/m with the mesh and the thickness.", "The moments are sizes, for each element's outermost atoms, however deep those lie. Each is within a sphere whose radius is about 0.4 of its atom's shortest bond, so a change in that bond at the face changes the value by that alone.", "The cut leaves half of one plane on each side, and a face that ends in a whole plane can have very different values.", "The cut breaks 19.8 Mn–Sn (2.75 to 2.87 Å), 17.8 Sn–Sn (3.20 to 3.57 Å), 7.9 Mn–Mn (2.77 Å) and 4.0 Hf–Sn (3.20 Å) bonds per nm², for the two new faces together.", "The slab's two sides differ, so its energy and stress are their means, and any pair of numbers is in the order of the terminations.", "The slab is bare and stoichiometric. A learned potential (PET-OMat) chose its cut and starting positions, from which r²SCAN relaxed it, with its middle held. A reconstruction may have been missed, and no other thickness was tried.", "The values leave out spin–orbit coupling.", "The remaining notes are on the crystal's structure and ground state.", "r²SCAN can give a metal moments that are too large, or that the real one lacks, and can choose the wrong order.", "r²SCAN's large moments on Mn made several metals' volumes over 5% too large in our tests."], "values": {"mean_surface_energy_J_per_m2": 1.09, "work_function_eV": [4.15, 4.34], "mean_tensile_surface_stress_averaged_over_directions_N_per_m": 1.0, "outer_atoms_move_out_from_slab_middle_A": [{"Sn": 0.14}, {"Sn": -0.19}], "moment_within_spheres_of_topmost_atoms_μB": [{"Mn": 3.96}, {"Mn": 3.88}], "their_moment_within_spheres_in_the_crystal_μB": [{"Mn": 3.59}, {"Mn": 3.59}]}, "structure": {"cell": {"a": 5.544, "c": 9.123}, "sites": [["Hf", "1a", 0, 0, 0], ["Mn", "6i", 0.5, 0, 0.2449], ["Sn", "2c", "1/3", "2/3", 0], ["Sn", "2d", "1/3", "2/3", 0.5], ["Sn", "2e", 0, 0, 0.3279]], "relaxed_in": "r²SCAN", "starting_structure": "a calculated one from the Materials Project", "slab": {"atoms": 78, "thickness_A": 14.4, "surface_cell": {"a": 5.54, "b": 18.25, "gamma": 90.0}}}, "ground_state": {"method": "r²SCAN", "program": "dft", "energy_above_hull_meV_per_atom": 13, "magnetic_order": "antiferromagnetic"}, "notes_on_the_results": {"notes": ["Another cut of this face gives 0.99 J/m², as the mean of its two sides."]}, "run_times": {"this_property": ["The learned potential PET-OMat, first guess at the structure, which DFT may not use (26 atoms): 10 s on 4 vCPUs (Intel Xeon).", "The learned potential PET-OMat, screening and relaxations of candidate slabs, 3 runs (at most 96 atoms): from 52 s (1 face) to 2.1 min (5 faces) on 16 vCPUs (AMD EPYC), summing to 4.2 min.", "r²SCAN relaxation in a fixed cell, 4 runs (spin-polarised, cell with vacuum): from 5 s (26 atoms, 49 k-points, 4 steps) to 15 s (78 atoms, 14 k-points, 6 steps) on one H100 GPU, summing to 41 s.", "r²SCAN relaxation in a fixed cell (78 atoms, 14 k-points, spin-polarised, cell with vacuum, 6 steps): 5.0 min on 16 vCPUs (AMD EPYC).", "r²SCAN single point, 2 runs (26 atoms, spin-polarised): 1.7 min (400 k-points) and 2.5 min (100 k-points, cell with vacuum) on 4 vCPUs (Intel Xeon 6975P-C).", "r²SCAN single point, 6 runs (spin-polarised): from 2.8 min (52 atoms, 60 k-points, cell with vacuum) to 16 min (78 atoms, 30 k-points, cell with vacuum) on 16 vCPUs, summing to 36 min.", "r²SCAN single point (26 atoms, 420 k-points, spin-polarised): 8 s on one H100 GPU.", "Together these used 12 vCPU-hours and 49 s of an H100.", "These runs were for 5 cuts of its faces together."]}}